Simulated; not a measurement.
{"formula": "Tl2CeAg2Se4", "space_group": "C2/m", "property": "band gap", "method": {"name": "HSE06, without phonons or spin–orbit coupling, but for the values that name the coupling", "program": "dft", "known_error": "In our three tests on gaps that end in an empty f level, HSE06 without spin–orbit coupling lay 0 to 1.1 eV above the measured optical gap."}, "notes": ["The change that spin–orbit coupling makes to the gap is from HSE06 made self-consistent with it.", "Coordinates of k are in the reciprocal axes of the conventional cell.", "The remaining notes are on the crystal's structure and ground state.", "r²SCAN leaves the 4f electron of trivalent Ce at the Fermi level, which can make an insulator a metal. A partly filled 4f shell has several states in r²SCAN, and a calculation can end in one that is up to 0.1 eV per atom above the lowest."], "caution": "The crystal's structure or ground state is in some doubt; see the notes after the results.", "structure": {"cell": {"a": 15.262, "b": 4.242, "c": 7.846, "beta": 111.05}, "sites": [["Tl", "4i", 0.1356, 0, 0.5741], ["Ag", "4i", 0.3177, 0, 0.0135], ["Ce", "2a", 0, 0, 0], ["Se", "4i", 0.1989, 0, 0.2084], ["Se", "4i", 0.4918, 0, 0.2428]], "relaxed_in": "r²SCAN+rVV10", "starting_structure": "a calculated one from the Alexandria database"}, "values": {"band_gap_eV": 1.24, "gap_type": "indirect", "valence_top_at": "Γ", "conduction_bottom_at": "zone-boundary point k = (0.5, 0.5, −0.5)", "least_direct_gap_eV": 1.59, "least_direct_gap_at": "Γ", "band_gap_with_spin_orbit_eV": 1.11, "least_direct_gap_with_spin_orbit_eV": 1.47}, "ground_state": {"method": "r²SCAN+rVV10", "program": "dft", "energy_above_hull_meV_per_atom": 0, "band_gap_eV": 0.56, "band_gap_with_spin_orbit_eV": 0.45, "magnetic_order": "none"}, "notes_on_the_results": {"notes": ["The coupling changes the ground state's gap by at most a third, and on average narrows its direct gaps by under a third of the least one, so the bands are taken not to be inverted by it.", "The remaining notes are on the crystal's structure and ground state.", "Its Ce comes out tetravalent, with no moment, which is doubtful in a compound without N, O, F or Cl: in our tests Ce was trivalent in all 30 such compounds that had a gap and a measured structure, though most of their formulas ask for that. So the real crystal, if it exists, may have moments on Ce, and then a narrower gap or none, whatever the method's usual error."]}, "run_times": {"this_property": ["HSE06 single point with band energies, 3 runs (9 atoms, bands at 6 k-points): from 2.8 min (36 k-points) to 4.5 min (80 k-points) on 16 vCPUs (Intel Xeon), summing to 12 min.", "HSE06+SOC single point with band energies (9 atoms, 48 k-points, bands at 2 k-points): 12 min on 32 vCPUs (Intel Xeon).", "Together these used 9.4 vCPU-hours."]}}